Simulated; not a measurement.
{"formula": "Sr3Ga3Si2", "space_group": "Cmcm", "property": "relaxed structure and formation energy", "method": {"name": "r²SCAN", "program": "dft", "known_error": "On alloys and other crystals with few anions or none in our tests, it missed measured formation enthalpies by 0.05 eV per atom and volumes by 1.5% on average. Its competing phases and elements may have used any of our builds. Put on one zero, their energies agreed within 0.13 meV per atom in nine of ten, but about one magnetic run in fifty ended in another state."}, "notes": ["A learned potential took the relaxation's first steps, and DFT finished it. No distortion of lower symmetry was looked for, except any that an order of spins or orbitals brings, so the crystal may be unstable against one.", "The hull is built from a list of measured and predicted phases of these elements, in the same method. Most of those were relaxed by a learned potential and then loosely by DFT, which in a few left the potential's cell as it was.", "The states at the Fermi level are averaged over about 0.1 eV.", "A label such as Sr1 counts that element's sites, in the structure's order.", "The formation energy is relative to fcc Sr (ferromagnetic in r²SCAN, unlike the real metal; the moments lower that metal by about 8 meV per Sr atom), α-Ga and diamond Si.", "Our list of phases has no other structure of this formula, so none was compared."], "values": {"formation_energy_eV_per_atom": -0.538, "energy_above_hull_meV_per_atom": 54, "cohesive_energy_eV_per_atom": 3.44, "band_gap_eV": 0.0, "states_at_fermi_level_per_eV_per_atom": 0.33, "unenhanced_sommerfeld_coefficient_mJ_per_K2_per_mol_of_atoms": 0.78, "density_g_per_cm3": 4.28, "volume_Å3_per_atom": 25.59, "magnetic_order": "none", "dimensions_of_bonding": 3, "is_polar": false, "nearest_neighbours_Å": {"Ga–Ga": 2.4, "Ga–Si": 2.47, "Sr–Ga": 3.2, "Sr–Si": 3.22}, "neighbours": {"Sr1": "5 Ga (2 at 3.20, 1 at 3.34 and 2 at 3.39 Å), 4 Si at 3.22 Å and 4 Sr at 4.06 Å", "Sr2": "4 Si (2 at 3.27, 1 at 3.46 and 1 at 3.56 Å), 7 Ga at 3.34 to 3.49 Å and 2 Sr at 4.06 Å", "Ga1": "2 Si at 2.61 Å (110° apart) and 7 Sr (1 at 3.34, 2 at 3.39 and 4 at 3.45 Å)", "Ga2": "1 Ga at 2.40 Å, 2 Si at 2.47 Å and 6 Sr at 3.20 to 3.49 Å", "Si": "3 Ga (2 at 2.47 and 1 at 2.61 Å) and 6 Sr at 3.22 to 3.56 Å"}, "lowest_mixture_of_other_formulas": [{"formula": "Sr2Ga3Si", "space_group": "Fmmm", "share_of_atoms": 0.75, "formation_energy_eV_per_atom": -0.607, "structure_is_from": "OQMD"}, {"formula": "SrSi", "space_group": "Cmcm", "share_of_atoms": 0.25, "formation_energy_eV_per_atom": -0.547, "structure_is_from": "the Materials Project"}], "energy_above_that_mixture_meV_per_atom": 54}, "structure": {"cell": {"a": 4.182, "b": 12.02, "c": 16.292}, "sites": [["Sr", "4c", 0, 0.0356, 0.25], ["Sr", "8f", 0, 0.3397, 0.0927], ["Ga", "4c", 0, 0.7576, 0.25], ["Ga", "8f", 0, 0.0664, 0.0552], ["Si", "8f", 0, 0.3662, 0.6186]], "relaxed_in": "r²SCAN", "before_relaxation": {"source": "a calculated one from the Alexandria database", "space_group": "Cmcm", "cell": {"a": 4.199, "b": 12.084, "c": 16.405}, "sites": [["Sr", "4c", 0, 0.0377, 0.25], ["Sr", "8f", 0, 0.3404, 0.0921], ["Ga", "4c", 0, 0.7614, 0.25], ["Ga", "8f", 0, 0.0668, 0.0557], ["Si", "8f", 0, 0.3643, 0.6189]]}}, "notes_on_the_results": {"notes": ["No moments survive from a start with parallel spins."]}, "run_times": {"relaxation_and_ground_state": ["The learned potential PET-MAD, first guess at the structure, which DFT may not use (16 atoms): 17 s on 4 vCPUs (AMD EPYC).", "r²SCAN single point, 2 runs (16 atoms): 19 s (96 k-points, light settings) and 23 s (24 k-points, spin-polarised) on 4 vCPUs (AMD EPYC).", "r²SCAN single point, 2 runs (16 atoms): 10 s (96 k-points, spin-polarised, light settings) and 40 s (240 k-points) on 16 vCPUs.", "r²SCAN relaxation, 2 runs (16 atoms): 12 s (240 k-points, 4 steps) and 17 s (108 k-points, 5 steps) on 16 vCPUs (AMD EPYC).", "r²SCAN single point with band energies (16 atoms, 120 k-points, bands at 130 k-points): 26 s on 16 vCPUs (AMD EPYC).", "Together these used 32 vCPU-minutes."]}}